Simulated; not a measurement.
{"formula": "Hf2NiZn", "space_group": "P4/mmm", "property": "relaxed structure and formation energy", "method": {"name": "r²SCAN", "program": "dft", "known_error": "On magnetic metals in our tests, it missed measured formation enthalpies by 0.08 eV per atom and volumes by 2% on average. Its competing phases and elements may have used any of our builds. Put on one zero, their energies agreed within 0.13 meV per atom in nine of ten, but about one magnetic run in fifty ended in another state."}, "notes": ["A learned potential took the relaxation's first steps, and DFT finished it. No distortion of lower symmetry was looked for, except any that an order of spins or orbitals brings, so the crystal may be unstable against one.", "The values with spin–orbit coupling rest on a further run, with no atom moved and the spins started along c. All the others leave it out.", "The hull is built from a list of measured and predicted phases of these elements, in the same method. Most of those were relaxed by a learned potential and then loosely by DFT, which in a few left the potential's cell as it was.", "In our tests the cohesive energies of 22 transition metals missed by 0.4 eV per atom on average, and a compound carries its elements' errors in proportion.", "The states at the Fermi level are averaged over about 0.1 eV.", "The formation energy is relative to hcp Hf, ferromagnetic fcc Ni and hcp Zn.", "Our list of phases has no other structure of this formula, so none was compared."], "caution": "Some of these results are doubtful; see the notes after them.", "structure": {"cell": {"a": 3.228, "c": 6.432}, "sites": [["Hf", "2g", 0, 0, 0.2387], ["Ni", "1c", 0.5, 0.5, 0], ["Zn", "1d", 0.5, 0.5, 0.5]], "relaxed_in": "r²SCAN", "before_relaxation": {"source": "a calculated one from the Alexandria database", "space_group": "P4/mmm", "cell": {"a": 3.25, "c": 6.457}, "sites": [["Hf", "2g", 0, 0, 0.2379], ["Ni", "1c", 0.5, 0.5, 0], ["Zn", "1d", 0.5, 0.5, 0.5]]}}, "values": {"formation_energy_eV_per_atom": -0.283, "energy_above_hull_meV_per_atom": 90, "cohesive_energy_eV_per_atom": 5.0, "band_gap_eV": 0.0, "states_at_fermi_level_per_eV_per_atom": 0.68, "unenhanced_sommerfeld_coefficient_mJ_per_K2_per_mol_of_atoms": 1.61, "density_g_per_cm3": 11.92, "volume_Å3_per_atom": 16.75, "magnetic_order": "antiferromagnetic", "kind_of_order_is_decided_in_this_method": true, "net_moment_μB_per_formula_unit": 0.0, "formation_energy_with_spin_orbit_eV_per_atom": -0.286, "band_gap_with_spin_orbit_eV": 0.0, "states_at_fermi_level_with_spin_orbit_per_eV_per_atom": 0.72, "dimensions_of_bonding": 3, "is_polar": false, "nearest_neighbours_Å": {"Hf–Ni": 2.75, "Hf–Zn": 2.83}, "neighbours": {"Hf": "4 Ni at 2.75 Å, 4 Zn at 2.83 Å and 6 Hf (1 at 3.07, 4 at 3.23 and 1 at 3.36 Å)", "Ni": "8 Hf at 2.75 Å, 2 Zn at 3.22 Å and 4 Ni at 3.23 Å", "Zn": "8 Hf at 2.83 Å, 2 Ni at 3.22 Å and 4 Zn at 3.23 Å"}, "lowest_mixture_of_other_formulas": [{"formula": "HfNi", "space_group": "Cmcm", "share_of_atoms": 0.5, "formation_energy_eV_per_atom": -0.5, "structure_is_from": "the Materials Project"}, {"formula": "Hf6Zn7", "space_group": "R-3m", "share_of_atoms": 0.406, "formation_energy_eV_per_atom": -0.256, "structure_is_from": "OQMD"}, {"formula": "Hf2Zn", "space_group": "I4/mmm", "share_of_atoms": 0.094, "formation_energy_eV_per_atom": -0.202, "structure_is_from": "the Materials Project"}], "energy_above_that_mixture_meV_per_atom": 90}, "notes_on_the_results": {"notes": ["DFT often gives a metal weak moments that the real one lacks, so this one's may not be real."]}, "run_times": {"relaxation_and_ground_state": ["The learned potential PET-OMat, first guess at the structure, which DFT may not use (4 atoms): 8 s on 4 vCPUs (Intel Xeon).", "r²SCAN single point, 9 runs: from 4 s (4 atoms, 486 k-points, light settings) to 47 s (8 atoms, 256 k-points, spin-polarised, light settings) on 4 vCPUs (AMD EPYC), summing to 2.2 min.", "r²SCAN single point (8 atoms, 1,734 k-points, spin-polarised): 16 s on 16 vCPUs (AMD EPYC).", "r²SCAN relaxation (4 atoms, 512 k-points, spin-polarised, 6 steps): 22 s on 4 vCPUs (AMD EPYC).", "r²SCAN relaxation, 2 runs (4 atoms, spin-polarised): 23 s (3,150 k-points, 8 steps) and 40 s (3,468 k-points, 7 steps) on 16 vCPUs (AMD EPYC).", "r²SCAN single point with band energies (8 atoms, 1,734 k-points, bands at 175 k-points, spin-polarised): 24 s on 16 vCPUs (AMD EPYC).", "r²SCAN single point with density of states (8 atoms, 243 k-points, 1,944-point k-mesh for the density of states, spin-polarised): 23 s on 16 vCPUs (Intel Xeon).", "r²SCAN+SOC single point with density of states (8 atoms, 243 k-points, 1,944-point k-mesh for the density of states): 40 s on 16 vCPUs (AMD EPYC).", "Together these used 55 vCPU-minutes."]}}